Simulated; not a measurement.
{"formula": "AlTi2O5", "space_group": "Cmcm", "property": "pair of antisites", "of": {"defect": "Al and Ti on each other's sites", "charge": 0}, "method": {"name": "r²SCAN+U (U = 1.4 eV on Ti) supercell, relaxed in a fixed cell", "program": "dft", "known_error": "It wasn't checked against measurement; in our tests larger cells changed it by up to 0.52 eV, and may change it by more where the two atoms aren't neighbours or leave their sites."}, "notes": ["Only the neutral defect was calculated, though in a crystal with a gap a charged one may cost less.", "The remaining notes are on the crystal's structure and ground state.", "r²SCAN+U can choose the wrong magnetic order, or give one to a crystal that really has none.", "A U can give moments to a compound with one d electron that really has none, as it does the metal SrVO₃, and VO₂, whose ions really pair."], "caution": "Some of these results are doubtful; see the notes after them.", "structure": {"cell": {"a": 3.713, "b": 9.852, "c": 9.542}, "sites": [["Al", "4c", 0, 0.1889, 0.25], ["Ti", "8f", 0, 0.1312, 0.5737], ["O", "4c", 0, 0.7397, 0.25], ["O", "8f", 0, 0.0558, 0.1165], ["O", "8f", 0, 0.3128, 0.085]], "relaxed_in": "r²SCAN+U (U = 1.4 eV on Ti)", "starting_structure": "a calculated one from the Alexandria database"}, "values": {"energy_to_exchange_two_nearby_atoms_eV": null}, "ground_state": {"method": "r²SCAN+U", "program": "dft", "energy_above_hull_meV_per_atom": 37, "magnetic_order": "ferromagnetic", "kind_of_order_is_decided_in_this_method": false}, "notes_on_the_results": {"notes": ["Those differ slightly, which adds to the error of any difference between the runs, and can by itself fail a check.", "Its energy isn't settled. The crystal itself has a lower form, into which the defect lets it relax. With both atoms back on their own sites, the supercell of 96 atoms relaxes to 8 meV per atom under the crystal, or 0.77 eV in all. There O has moved furthest, by 0.13 Å, and to within 0.1 Å the space group is P1. In a supercell of 96 atoms that repeats every 10.5 Å, the calculation gave 0.08 eV for the exchange of Al–Ti (3.07 Å). The swap is set against the supercell relaxed without it, which lies 0.77 eV under the undistorted crystal. A lone swap's energy in this crystal may be very different, so nothing here counts as a value. A learned potential (PET-OMat) gave DFT its first guess.", "The remaining notes are on the crystal's structure and ground state.", "The magnetic order is undecided, since the lowest states are too close to rank with confidence."]}, "run_times": {"this_property": ["The learned potential PET-OMat, relaxations of a supercell with an antisite pair (96 atoms, 2 defect positions): 54 s on 16 vCPUs (AMD EPYC).", "r²SCAN+U relaxation in a fixed cell, 4 runs (96 atoms, 12 k-points, spin-polarised): from 9.3 min (14 steps) to 21 min (12 steps) on 16 vCPUs (Intel Xeon), summing to 60 min.", "r²SCAN+U single point, 7 runs (96 atoms, spin-polarised): from 4.1 min to 16 min (both of those: 12 k-points) on 16 vCPUs (Intel Xeon), summing to 53 min.", "r²SCAN+U single point, 2 runs (16 atoms, spin-polarised): 13 s (72 k-points) and 71 s (288 k-points) on 4 vCPUs (AMD EPYC 9R45).", "r²SCAN+U single point (96 atoms, 12 k-points, spin-polarised): 15 min on 16 vCPUs (Intel Xeon).", "r²SCAN+U single point (96 atoms, 48 k-points, spin-polarised): 1.9 h on 32 vCPUs (Intel Xeon).", "r²SCAN+U single point, with its SCF unconverged (96 atoms, 48 k-points, spin-polarised): 85 min on 32 vCPUs (Intel Xeon).", "Together these used 142 vCPU-hours.", "Its runs, timed or not, include those on the perfect crystal."]}}